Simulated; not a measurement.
{"formula": "CsNa2TiBr6", "space_group": "P1", "property": "relaxed structure and formation energy", "method": {"name": "r²SCAN+U+rVV10 (U = 1.4 eV on Ti)", "program": "dft", "known_error": "On oxides and halides with a U in our tests, it missed measured formation enthalpies by 0.03 eV per atom and volumes by 2% on average. Its competing phases and elements may have used any of our builds. Put on one zero, their energies agreed within 0.13 meV per atom in nine of ten, but about one magnetic run in fifty ended in another state."}, "notes": ["DFT took every step of the relaxation. No distortion of lower symmetry was looked for, except any that an order of spins or orbitals brings, so the crystal may be unstable against one.", "The hull is built from a list of measured and predicted phases of these elements, in the same method. Most of those were relaxed by a learned potential and then loosely by DFT, which in a few left the potential's cell as it was.", "The energies of the metals with a U, and of O₂, F₂ and Cl₂, each have a shift that is fitted to measured formation enthalpies.", "A label such as Na1 counts that element's sites, in the structure's order.", "The formation energy is relative to bcc Cs, bcc Na, Ti's fitted energy and solid Br₂.", "Our list of phases has no other structure of this formula, so none was compared.", "In our tests on five chlorides and bromides, the gap in r²SCAN with a U was up to 1.5 eV too narrow.", "r²SCAN+U+rVV10 can choose the wrong magnetic order, or give one to a crystal that really has none.", "A U can give moments to a compound with one d electron that really has none, as it does the metal SrVO₃, and VO₂, whose ions really pair."], "caution": "Some of these results are doubtful; see the notes after them.", "values": {"formation_energy_eV_per_atom": -1.663, "energy_above_hull_meV_per_atom": 78, "band_gap_eV": 1.69, "gap_is_direct": false, "least_direct_gap_eV": 1.7, "density_g_per_cm3": 3.71, "volume_Å3_per_atom": 31.63, "magnetic_order": "ferromagnetic", "kind_of_order_is_decided_in_this_method": false, "net_moment_μB_per_formula_unit": 1.0, "dimensions_of_bonding": 3, "is_polar": true, "nearest_neighbours_Å": {"Ti–Br": 2.6, "Na–Br": 2.87, "Cs–Br": 3.42}, "neighbours": {"Cs": "9 Br (3 at 3.42 and 6 at 3.90 to 4.11 Å) [3 more Br at 4.56 to 4.63 Å]", "Na1 and Na2": "6 Br at 2.87 to 3.02 Å", "Ti": "6 Br at 2.60 to 2.66 Å [TiBr₆ octahedron, angles 83 to 103°]", "Br1, Br3 and Br5": "1 Ti at 2.62 to 2.66 Å, 2 Na at 2.90 to 3.02 Å and 1 Cs at 3.90 to 3.98 Å", "Br2, Br4 and Br6": "1 Ti at 2.60 to 2.61 Å, 2 Na at 2.87 to 3.02 Å and 2 Cs (1 at 3.42 and 1 at 4.09 to 4.11 Å)"}, "shortest_distances_of_other_pairs_Å": {"Na–Ti": 3.8}, "lowest_mixture_of_other_formulas": [{"formula": "NaBr", "space_group": "Fm-3m", "share_of_atoms": 0.4, "formation_energy_eV_per_atom": -1.8, "structure_is_from": "the Materials Project"}, {"formula": "Cs3Ti2Br9", "space_group": "Cmc2_1", "share_of_atoms": 0.35, "formation_energy_eV_per_atom": -1.778, "structure_is_by_analogy": true}, {"formula": "CsTi2Br7", "space_group": "P2_1/m", "share_of_atoms": 0.25, "formation_energy_eV_per_atom": -1.596, "structure_is_by_analogy": true}], "energy_above_that_mixture_meV_per_atom": 78}, "structure": {"cell": {"a": 7.352, "b": 7.36, "c": 7.949, "alpha": 62.69, "beta": 62.6, "gamma": 60.2}, "sites": [["Cs", "1a", 0, 0, 0], ["Na", "1a", 0.2087, 0.2029, 0.3783], ["Na", "1a", 0.7323, 0.7409, 0.7884], ["Ti", "1a", 0.5485, 0.5489, 0.3525], ["Br", "1a", 0.1675, 0.7601, 0.5694], ["Br", "1a", 0.423, 0.5189, 0.1122], ["Br", "1a", 0.4851, 0.1711, 0.5754], ["Br", "1a", 0.5187, 0.9447, 0.1114], ["Br", "1a", 0.7602, 0.4911, 0.573], ["Br", "1a", 0.9451, 0.4239, 0.1125]], "relaxed_in": "r²SCAN+U+rVV10 (U = 1.4 eV on Ti)", "before_relaxation": {"source": "a calculated one from the Alexandria database", "space_group": "P1", "cell": {"a": 7.531, "b": 7.563, "c": 8.139, "alpha": 62.76, "beta": 62.83, "gamma": 60.16}, "sites": [["Cs", "1a", 0, 0, 0], ["Na", "1a", 0.2046, 0.2016, 0.3876], ["Na", "1a", 0.7302, 0.7277, 0.8094], ["Ti", "1a", 0.5384, 0.5378, 0.3808], ["Br", "1a", 0.175, 0.7468, 0.5939], ["Br", "1a", 0.403, 0.5247, 0.1447], ["Br", "1a", 0.4883, 0.1682, 0.5911], ["Br", "1a", 0.5271, 0.921, 0.1452], ["Br", "1a", 0.753, 0.4777, 0.5953], ["Br", "1a", 0.9229, 0.4056, 0.1438]]}}, "notes_on_the_results": {"notes": ["Through its 6 Br, Na1 shares edges with 3 Ti, and corners with 6 Na (Na–Br–Na 118 to 164°). Through its 6 Br, Na2 shares a face with 1 Ti, and corners with 6 Na (Na–Br–Na 118 to 164°) and 3 Ti. Through its 6 Br, Ti shares a face with 1 Na, edges with 3 Na, and corners with 3 Na. That count leaves out Cs.", "The magnetic order is undecided, since the lowest states are too close to rank with confidence. The spins lie 7.4 Å or more apart and hardly couple, so they would be paramagnetic at all but the lowest temperatures.", "The gap depends on the order: in r²SCAN+U+rVV10 and on the same k-points, another state, with opposed spins and no net moment, has a gap that is 0.10 eV wider.", "Occupations of the d shells' natural orbitals, out of 1 for each spin, with U = 1.4 eV on Ti: Ti, majority 0.99, 0.29, 0.25, 0.10 × 2 and minority 0.23, 0.22, 0.09, 0.08, 0.06.", "The electrons with a U may settle in several states, and this is the lowest that a search found in this cell.", "The band gap is indirect, from a point near k = (0.21, 0.49, −0.13) to the zone-boundary point k = (0, 0.5, 0). At their nearest, the two edges' k-points lie 0.29 Å⁻¹ apart. Both edges of the gap belong to the majority spin. The least direct gap within one spin lies at a point near k = (0.17, 0.5, −0.07). Here k is in the reciprocal axes of the conventional cell."]}, "run_times": {"relaxation_and_ground_state": ["The learned potential PET-MAD, first guess at the structure, which DFT may not use (10 atoms): 14 s on 4 vCPUs (AMD EPYC).", "r²SCAN+U+rVV10 single point, 24 runs (10 atoms): from 17 s (3×3×3 k-mesh, light settings) to 57 s (3×3×3 k-mesh, spin-polarised) on 4 vCPUs (Intel Xeon), summing to 13 min.", "r²SCAN+U+rVV10 single point, 16 runs (20 atoms, spin-polarised): from 9 s (12 k-points, light settings) to 1.9 min (72 k-points) on 16 vCPUs (Intel Xeon), summing to 7.0 min.", "r²SCAN+U+rVV10 search for the lowest filling of the orbitals, 4 runs (10 atoms, 8 k-points, spin-polarised, light settings): 41 s to 5.2 min each on 4 vCPUs (Intel Xeon), summing to 11 min.", "r²SCAN+U+rVV10 relaxation, 8 runs (spin-polarised): from 20 s (10 atoms, 3×3×3 k-mesh, 5 steps) to 87 s (20 atoms, 18 k-points, 5 steps) on 16 vCPUs, summing to 7.1 min.", "r²SCAN+U+rVV10 single point with band energies, 3 runs (10 atoms, 144 k-points, spin-polarised): from 31 s (bands at 30 k-points) to 67 s (bands at 157 k-points) on 16 vCPUs (Intel Xeon), summing to 2.5 min.", "Together these used 6.1 vCPU-hours."]}}